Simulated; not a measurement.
{"material": "amorphous SiO₂/largely crystalline HfO₂ with an oxide layer of 75% Be and 25% Ge", "family": "dipole layers between amorphous silica and largely crystalline hafnia", "design": {"dopant": "Be", "codopant": "Ge", "share": 25}, "added_cations_1e14_per_cm2": {"Be": 5.44, "Ge": 1.81}, "method": "Learned potentials made this structure. NEP89 quenched the two films, and PET-MAD relaxed them, and then, with every mass set to 25 u, melted the middle of the stack at 5000 K, held it at 3200 K for 4.5 ps, cooled it to 1400 K in 9 ps and then to 100 K, and relaxed it. r²SCAN at 500 eV (PAW, Γ point, dipole correction) then relaxed it for up to 12 steps, towards 0.12 eV/Å. Atoms tagged 0 stayed where the potentials put them, and those tagged 2 moved as one body. The undoped stacks' and crystalline oxides' values were calculated beforehand in the DFT code, with the same PAW files. A threshold shift is the vacuum step of a blank, which is the same stack with a layer of HfO₂, less this stack's.", "check_against_measurements": "This method missed its check: for six elements, differences between mean shifts were 0.32 V off, where 0.25 was allowed and predicting no change gives 0.44. That supports a large change's direction, and not its size. The other quantities are unchecked. No measured shift was compared for Be. No measured shift was compared for Ge.", "limits": "There is no silicon channel, gate metal or fixed charge, and the layer was put at the interface by hand. The potentials have no explicit long-range electrostatics. PET-MAD's energies favour large dipoles more than r²SCAN's do, so it probably exaggerates differences between layers. The slab's free faces can set its gap. The melt's height is fixed by an assumed volume for each oxide, which the added thickness mostly repeats.", "note": "This is one small glass. Its step scatters from glass to glass by 0.6 to 1.2 V, depending on the layer, so only the mean of many is a prediction. A state's shares are as the DFT code divides it among the atoms, and another division would give other shares.", "zero_of_the_shifts": "The blank only adds HfO₂ to HfO₂, which should shift nothing, yet its vacuum step lies 0.26 ± 0.05 V from that of the stack with no layer, for an unknown cause. So the zero of these shifts is unsure by about that much, and those from the blank were mostly more negative than the measured ones.", "threshold_shift_of_all_cells_V": {"mean": 0.095, "standard_error": 0.079, "cells": 124, "mean_from_the_stack_with_no_layer": 0.355}, "r2SCAN": {"vacuum_step_hafnia_less_silica_eV": -0.657, "slab_gap_eV": 3.779, "highest_filled_state_shares": {"O": 0.95, "Si": 0.0, "Hf": 0.05, "Be": 0.0, "Ge": 0.0}, "lowest_empty_state_shares": {"O": 0.57, "Si": 0.06, "Hf": 0.1, "Be": 0.04, "Ge": 0.22}, "threshold_shift_V": -0.913, "largest_force_left_eV_per_angstrom": 0.117, "dopants": {"Be": {"effective_coordination_number": 3.09, "oxygen_bond_angstrom": 1.579, "share_of_its_oxygens_on_Si": 0.12, "share_of_its_oxygens_on_Hf": 0.82}, "Ge": {"effective_coordination_number": 3.92, "oxygen_bond_angstrom": 1.778, "share_of_its_oxygens_on_Si": 0.5, "share_of_its_oxygens_on_Hf": 0.25}}, "Si_O_Si_bridges": 42, "oxygens_on_one_Si": 12, "O_O_bonds": 0}, "structure_from_the_learned_potentials": {"cell_angstrom": [10.5, 10.5, 28.0], "elements": "O Si Si O O Si Si O O Si O O O O O O Si Si O O O O O Si O O O O O Si O O Si Si Si O O O O O Si O Si O O Si O Si O O O O O O Si Si Si O Si O Si O O O O O Si Si Si O O O O O O O Hf O O Hf Hf O Hf O Hf O O Hf O O O Hf O O Hf O Hf O O Hf O O O O Hf O O O Hf Hf O O O Hf O Hf O Hf O O O Hf O Hf O Hf O O O Hf O O Hf O O Hf O Hf O O O Hf O O Be Ge O O Be O O Be Ge O Be O Be O Be O O O", "tags": "011101101001001000001100111100000101100011010011010001100011010011011000122121121211212112122221111211222212211222212111211221121211122122112122111111111111111111", "positions_angstrom": [[3.617, 1.126, 7.435], [1.478, 1.726, 10.954], [8.956, 10.097, 11.606], [8.392, 0.626, 10.466], [2.63, 7.328, 5.608], [7.002, 6.153, 11.853], [3.641, 8.647, 12.407], [6.095, 4.151, 5.845], [7.068, 6.88, 13.317], [1.507, 3.139, 6.231], [9.418, 0.23, 6.062], [1.879, 8.489, 9.865], [2.141, 4.634, 5.992], [0.182, 6.115, 6.054], [6.266, 2.854, 10.163], [10.441, 2.784, 5.898], [6.279, 2.517, 6.035], [1.749, 6.162, 6.384], [7.219, 9.412, 6.914], [8.988, 1.961, 7.985], [3.884, 10.078, 13.1], [7.696, 9.218, 12.135], [2.459, 2.173, 5.334], [8.832, 9.543, 7.014], [2.246, 0.628, 17.29], [4.344, 8.666, 10.954], [0.407, 6.688, 10.832], [10.206, 9.176, 11.18], [9.32, 8.074, 6.618], [2.61, 7.685, 8.704], [4.846, 8.746, 6.375], [6.202, 2.205, 7.634], [6.778, 5.261, 6.836], [3.67, 6.319, 14.099], [9.443, 6.507, 6.99], [0.237, 1.359, 9.984], [6.618, 2.075, 12.732], [1.699, 2.822, 7.826], [9.465, 6.393, 8.621], [7.808, 2.2, 5.584], [0.962, 8.178, 11.134], [5.722, 6.491, 10.936], [3.26, 8.761, 6.151], [9.62, 4.423, 10.57], [5.09, 1.649, 5.319], [9.194, 1.832, 6.36], [2.769, 1.748, 9.974], [2.672, 0.53, 13.599], [9.324, 9.931, 8.513], [8.278, 6.608, 10.968], [3.969, 6.852, 9.017], [2.619, 8.9, 7.629], [6.53, 4.688, 8.335], [1.756, 0.773, 12.237], [6.061, 3.226, 11.73], [3.077, 2.262, 8.462], [6.088, 8.315, 7.281], [6.265, 6.781, 6.791], [9.567, 6.034, 10.192], [1.264, 3.224, 11.715], [3.602, 1.123, 5.804], [4.476, 3.461, 11.877], [8.343, 5.433, 6.491], [1.749, 6.509, 7.992], [4.388, 7.548, 13.34], [8.551, 2.19, 15.56], [5.746, 3.326, 8.712], [9.368, 0.914, 9.194], [5.062, 7.587, 9.987], [5.972, 8.356, 8.914], [3.092, 10.142, 5.301], [4.138, 3.494, 8.562], [6.984, 7.56, 16.315], [0.049, 7.877, 20.675], [0.097, 9.628, 22.63], [1.215, 9.669, 19.141], [1.463, 9.626, 21.155], [2.492, 5.832, 13.022], [10.196, 5.582, 13.069], [6.712, 2.619, 21.174], [0.082, 8.104, 18.518], [5.301, 0.874, 20.685], [2.396, 2.871, 17.341], [6.562, 4.36, 16.946], [9.304, 4.37, 22.266], [6.398, 9.276, 18.865], [8.156, 9.624, 22.695], [10.442, 4.539, 18.607], [1.31, 6.193, 19.019], [7.823, 4.369, 20.887], [6.953, 4.557, 12.101], [6.712, 6.12, 21.173], [2.899, 9.624, 22.69], [8.158, 6.124, 22.695], [1.463, 2.625, 21.152], [3.779, 10.13, 18.801], [3.466, 9.331, 16.998], [9.138, 9.037, 17.608], [9.178, 3.422, 17.549], [6.715, 9.621, 21.169], [2.021, 8.359, 12.359], [5.209, 10.094, 16.628], [5.342, 2.62, 22.646], [5.296, 4.369, 20.687], [1.462, 6.126, 21.155], [2.578, 7.876, 20.871], [4.128, 7.604, 17.983], [7.826, 7.871, 20.882], [9.302, 7.872, 22.265], [5.405, 4.193, 18.499], [1.091, 4.608, 16.912], [5.298, 7.865, 20.687], [8.157, 2.619, 22.699], [9.304, 0.873, 22.264], [5.343, 6.118, 22.646], [7.332, 9.442, 16.929], [0.046, 4.375, 20.674], [5.525, 0.821, 18.51], [4.384, 4.882, 14.314], [3.227, 1.957, 14.119], [0.099, 2.625, 22.631], [2.615, 6.364, 17.377], [9.016, 5.389, 15.486], [4.045, 4.373, 22.268], [5.341, 9.622, 22.636], [3.143, 3.726, 13.272], [4.283, 2.306, 17.905], [2.58, 0.874, 20.869], [7.33, 0.97, 17.43], [4.045, 7.872, 22.268], [0.919, 2.14, 15.997], [9.431, 0.478, 12.871], [10.108, 3.588, 15.466], [2.576, 4.378, 20.871], [0.098, 6.124, 22.632], [8.013, 1.333, 13.873], [0.051, 0.879, 20.673], [4.046, 0.872, 22.266], [1.279, 4.132, 14.312], [9.373, 7.803, 14.237], [7.829, 0.872, 20.879], [7.72, 5.941, 17.062], [2.9, 2.625, 22.682], [2.9, 6.127, 22.687], [5.463, 7.743, 19.018], [7.869, 8.444, 13.726], [3.572, 4.637, 17.738], [1.536, 8.095, 17.133], [8.146, 2.255, 17.081], [1.369, 2.873, 18.97], [7.511, 9.898, 14.756], [2.317, 0.188, 18.822], [10.154, 3.987, 12.181], [2.004, 10.306, 14.895], [1.144, 5.474, 13.6], [9.362, 3.07, 13.423], [9.308, 6.285, 14.247], [9.318, 6.229, 18.306], [1.444, 0.719, 15.974], [3.064, 6.855, 15.478], [6.318, 6.19, 18.912], [6.47, 2.612, 19.143]]}, "structure_after_r2SCAN": {"cell_angstrom": [10.5, 10.5, 28.0], "elements": "O Si Si O O Si Si O O Si O O O O O O Si Si O O O O O Si O O O O O Si O O Si Si Si O O O O O Si O Si O O Si O Si O O O O O O Si Si Si O Si O Si O O O O O Si Si Si O O O O O O O Hf O O Hf Hf O Hf O Hf O O Hf O O O Hf O O Hf O Hf O O Hf O O O O Hf O O O Hf Hf O O O Hf O Hf O Hf O O O Hf O Hf O Hf O O O Hf O O Hf O O Hf O Hf O O O Hf O O Be Ge O O Be O O Be Ge O Be O Be O Be O O O", "tags": "011101101001001000001100111100000101100011010011010001100011010011011000122121121211212112122221111211222212211222212111211221121211122122112122111111111111111111", "positions_angstrom": [[3.617, 1.126, 7.435], [1.44, 1.753, 10.94], [8.879, 10.028, 11.604], [8.368, 0.606, 10.477], [2.63, 7.328, 5.608], [6.93, 6.054, 11.807], [3.586, 8.671, 12.392], [6.095, 4.151, 5.845], [7.023, 6.752, 13.28], [1.507, 3.139, 6.231], [9.418, 0.23, 6.062], [1.816, 8.452, 9.842], [2.141, 4.634, 5.992], [0.182, 6.115, 6.054], [6.131, 2.832, 10.185], [10.441, 2.784, 5.898], [6.279, 2.517, 6.035], [1.749, 6.162, 6.384], [7.219, 9.412, 6.914], [8.988, 1.961, 7.985], [3.815, 10.111, 13.081], [7.608, 9.108, 12.054], [2.459, 2.173, 5.334], [8.832, 9.543, 7.014], [1.72, 0.389, 17.168], [4.328, 8.676, 10.954], [0.337, 6.66, 10.872], [10.152, 9.156, 11.154], [9.32, 8.074, 6.618], [2.61, 7.685, 8.704], [4.846, 8.746, 6.375], [6.202, 2.205, 7.634], [6.778, 5.261, 6.836], [3.43, 6.42, 14.178], [9.443, 6.507, 6.99], [0.2, 1.381, 9.978], [6.35, 1.97, 12.686], [1.699, 2.822, 7.826], [9.465, 6.393, 8.621], [7.808, 2.2, 5.584], [0.904, 8.156, 11.118], [5.656, 6.462, 10.923], [3.26, 8.761, 6.151], [9.581, 4.371, 10.525], [5.09, 1.649, 5.319], [9.194, 1.832, 6.36], [2.74, 1.761, 9.971], [2.558, 0.518, 13.572], [9.324, 9.931, 8.513], [8.193, 6.512, 10.911], [3.969, 6.852, 9.017], [2.619, 8.9, 7.629], [6.53, 4.688, 8.335], [1.675, 0.763, 12.196], [5.863, 3.19, 11.746], [3.077, 2.262, 8.462], [6.088, 8.315, 7.281], [6.265, 6.781, 6.791], [9.527, 5.984, 10.185], [1.183, 3.228, 11.724], [3.602, 1.123, 5.804], [4.299, 3.522, 11.962], [8.343, 5.433, 6.491], [1.749, 6.509, 7.992], [4.252, 7.526, 13.328], [8.118, 2.083, 15.444], [5.746, 3.326, 8.712], [9.344, 0.91, 9.204], [5.05, 7.597, 9.988], [5.972, 8.356, 8.914], [3.092, 10.142, 5.301], [4.138, 3.494, 8.562], [6.524, 7.361, 16.218], [-0.476, 7.648, 20.583], [-0.427, 9.399, 22.538], [0.718, 9.411, 19.035], [0.939, 9.397, 21.063], [2.21, 5.906, 13.172], [9.924, 5.495, 13.058], [6.188, 2.391, 21.082], [-0.433, 7.872, 18.419], [4.777, 0.646, 20.593], [1.914, 2.661, 17.231], [6.111, 4.136, 16.862], [8.78, 4.142, 22.174], [5.893, 9.073, 18.771], [7.632, 9.395, 22.603], [9.954, 4.307, 18.523], [0.849, 5.962, 18.927], [7.299, 4.14, 20.795], [6.832, 4.471, 12.088], [6.188, 5.892, 21.081], [2.375, 9.396, 22.597], [7.634, 5.895, 22.603], [0.939, 2.396, 21.06], [3.282, 9.921, 18.649], [2.979, 9.101, 16.788], [8.623, 8.835, 17.562], [8.702, 3.205, 17.47], [6.191, 9.393, 21.077], [1.97, 8.392, 12.317], [4.728, 9.843, 16.492], [4.818, 2.391, 22.554], [4.772, 4.14, 20.595], [0.938, 5.898, 21.063], [2.054, 7.648, 20.779], [3.597, 7.404, 18.01], [7.302, 7.643, 20.79], [8.778, 7.644, 22.173], [4.917, 3.973, 18.386], [0.59, 4.393, 16.817], [4.774, 7.636, 20.594], [7.632, 2.39, 22.607], [8.78, 0.644, 22.172], [4.819, 5.889, 22.554], [6.836, 9.246, 16.86], [-0.478, 4.146, 20.582], [4.997, 0.605, 18.41], [4.093, 4.963, 14.448], [3.022, 1.961, 14.151], [-0.425, 2.397, 22.539], [2.161, 6.201, 17.348], [8.584, 5.228, 15.393], [3.521, 4.145, 22.175], [4.817, 9.393, 22.544], [2.932, 3.768, 13.36], [3.79, 2.1, 17.773], [2.056, 0.645, 20.777], [6.814, 0.788, 17.271], [3.521, 7.644, 22.175], [0.499, 1.944, 15.798], [9.257, 0.323, 12.952], [9.722, 3.454, 15.378], [2.052, 4.149, 20.779], [-0.426, 5.895, 22.54], [7.709, 1.155, 13.806], [-0.473, 0.651, 20.581], [3.522, 0.644, 22.174], [1.006, 4.07, 14.296], [9.176, 7.697, 14.301], [7.305, 0.643, 20.787], [7.245, 5.737, 16.962], [2.376, 2.396, 22.59], [2.375, 5.898, 22.594], [4.938, 7.536, 18.955], [7.731, 8.365, 13.676], [3.097, 4.431, 17.548], [0.98, 7.821, 17.001], [7.657, 2.074, 16.963], [0.891, 2.672, 18.861], [7.182, 9.754, 14.671], [1.815, -0.099, 18.662], [10.009, 3.907, 12.17], [1.827, 10.199, 14.778], [0.854, 5.448, 13.664], [9.152, 2.928, 13.314], [8.921, 6.17, 14.196], [8.83, 6.002, 18.222], [1.052, 0.538, 15.807], [2.891, 7.096, 15.534], [5.809, 5.969, 18.814], [5.954, 2.388, 19.045]]}, "run_times": ["melt and quench of 2 cells with the learned potential PET-MAD, 64 runs (162 atoms): 2,275 to 5,627 s each on 4 vCPUs (AMD EPYC, Intel Xeon).", "r²SCAN relaxation, 128 runs (162 atoms): 109 to 960 s each on 16 vCPUs (AMD EPYC, Intel Xeon).", "HSE06 single point, 4 runs (162 atoms): 334 to 816 s each on 16 vCPUs (AMD EPYC, Intel Xeon)."]}